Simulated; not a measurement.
{"formula": "Ti2NiPtGa2", "space_group": "P-6m2", "property": "magnetic ground state among collinear orders", "method": {"name": "r²SCAN", "program": "dft", "known_error": "On metals with no moment on V to Ni or in an f shell in our tests, it told rightly whether a magnet has a net moment or is an antiferromagnet in 4 of 7, gave moments to 7 of 18 that have no magnetic order, and made weak magnets' moments several times too large. Its competing phases and elements may have used any of our builds. Put on one zero, their energies agreed within 0.13 meV per atom in nine of ten, but about one magnetic run in fifty ended in another state."}, "notes": ["The moments are spins alone, and a site's is that within a sphere whose radius is about 0.4 of its atom's shortest bond.", "The values with spin–orbit coupling rest on a further run, with no atom moved and the spins started along c. All the others leave it out."], "caution": "Some of these results are doubtful; see the notes after them.", "structure": {"cell": {"a": 4.278, "c": 5.507}, "sites": [["Ti", "2g", 0, 0, 0.24], ["Ni", "1c", "1/3", "2/3", 0], ["Pt", "1f", "2/3", "1/3", 0.5], ["Ga", "1d", "1/3", "2/3", 0.5], ["Ga", "1e", "2/3", "1/3", 0]], "relaxed_in": "r²SCAN", "starting_structure": "a calculated one from the Open Quantum Materials Database"}, "values": {"magnetic_order": "antiferromagnetic", "kind_of_order_is_decided_in_this_method": true, "net_moment_μB_per_formula_unit": 0.0, "site_moments_μB": {"Ti": [0.42, -0.42], "Ni": [0.08, -0.08]}, "with_spin_orbit": {"sizes_of_spin_moments_μB": {"Ti": 0.43}}, "without_it_on_the_same_k_points": {"sizes_of_spin_moments_μB": {"Ti": 0.43}}, "list_of_orders": [{"order": "the ground state's order (spins opposed in none of the Ti–Ti pairs at 2.68 Å, all at 2.88 Å and 2/3 at 4.27 Å)", "energy_meV_per_magnetic_atom": -4.3}, {"order": "spins opposed in none of the Ti–Ti pairs at 2.68 Å, all at 2.88 Å and none at 4.27 Å", "energy_meV_per_magnetic_atom": -3.9}, {"order": "parallel spins", "energy_meV_per_magnetic_atom": 0}, {"order": "spins opposed in all of the Ti–Ti pairs at 2.68 Å, none at 2.88 Å and none at 4.27 Å", "energy_meV_per_magnetic_atom": 16.6}]}, "ground_state": {"method": "r²SCAN", "program": "dft", "energy_above_hull_meV_per_atom": 45}, "notes_on_the_results": {"notes": ["By their coarse meshes of k-points, the list's energies can be several meV off.", "Spins are parallel out to 2.64 Å, and opposed in all of the Ti–Ti pairs at 2.86 Å. The spins form (101) layers 1.6 Å apart, two up and two down. DFT often gives a metal weak moments that the real one lacks, so this one's may not be real.", "This is the lowest state found from eight collinear starts. The list's distances and energies, per Ti, are from rougher runs with fewer k-points, on one structure close to the final one. With the two compared states relaxed and with the full k-points, this state lies 6.0 meV per Ti below parallel spins. The list leaves out further states, from +19.3 up."]}}